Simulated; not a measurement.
{"formula": "C28H22N2Nd2O18", "space_group": "P-1", "property": "band gap under pressure", "method": {"name": "r²SCAN+rVV10, from cells of slightly less and more volume with the shape and atoms relaxed, at 0 K", "program": "our DFT code", "known_error": "In our tests of r²SCAN on nine mostly stiff crystals without moments, the gap's dE/d ln V was on average 1.0 eV from the measured one and its dE/dP 7 meV per GPa, though a soft crystal's error per GPa can be many times that; none of those tests used our PAW files with 4f in the core."}, "notes": ["With 4f held in the core, the band edges are those of the other electrons, and the real crystal may have a 4f level between them.", "The remaining notes are on the crystal's structure and ground state.", "Nd is calculated as trivalent, with its 4f electrons held in the core, so their moment and levels are left out. Its PAW file is pslibrary's, regenerated with an added f projector that was set by agreement with VASP.", "The gap in r²SCAN+rVV10 is usually too narrow, but the 4f levels that are left out, above all Pr's and Tb's, can really lie inside a wide gap, and make the real one narrower still."], "caution": "Some of these results are doubtful; see the notes after them.", "structure": {"cell": {"a": 7.275, "b": 8.508, "c": 11.87, "alpha": 74.52, "beta": 86.93, "gamma": 85.4}, "sites": [["N", "2i", 0.0076, 0.2061, 0.0661], ["H", "2i", 0.0603, 0.0996, 0.3552], ["H", "2i", 0.093, 0.115, 0.5637], ["H", "2i", 0.102, 0.3754, 0.8502], ["H", "2i", 0.0964, 0.304, 0.5309], ["H", "2i", 0.1408, 0.7278, 0.7961], ["H", "2i", 0.1794, 0.1323, 0.9392], ["H", "2i", 0.2118, 0.1591, 0.7177], ["H", "2i", 0.3636, 0.7549, 0.9123], ["H", "2i", 0.3903, 0.956, 0.0818], ["H", "2i", 0.4176, 0.1316, 0.7445], ["H", "2i", 0.4291, 0.3817, 0.9278], ["Nd", "2i", 0.2989, 0.689, 0.4964], ["C", "2i", 0.024, 0.8024, 0.8182], ["C", "2i", 0.0453, 0.6279, 0.1313], ["C", "2i", 0.0753, 0.4825, 0.3399], ["C", "2i", 0.0882, 0.1009, 0.2646], ["C", "2i", 0.1166, 0.703, 0.0211], ["C", "2i", 0.1586, 0.1215, 0.032], ["C", "2i", 0.1624, 0.5584, 0.2229], ["C", "2i", 0.2382, 0.9999, 0.2339], ["C", "2i", 0.2744, 0.0241, 0.1116], ["C", "2i", 0.3066, 0.6973, -0.0015], ["C", "2i", 0.3542, 0.5581, 0.2031], ["C", "2i", 0.4073, 0.0432, 0.515], ["C", "2i", 0.423, 0.6224, 0.0895], ["C", "2i", 0.4888, 0.4815, 0.2977], ["O", "2i", 0.0217, 0.2133, 0.574], ["O", "2i", 0.0808, 0.5707, 0.6575], ["O", "2i", 0.1648, 0.4756, 0.4299], ["O", "2i", 0.2668, 0.9602, 0.5361], ["O", "2i", 0.2948, 0.1193, 0.7817], ["O", "2i", 0.3342, 0.8939, 0.3081], ["O", "2i", 0.4077, 0.1889, 0.5164], ["O", "2i", 0.4277, 0.6515, 0.7039], ["O", "2i", 0.4823, 0.4449, 0.6244]], "relaxed_in": "r²SCAN+rVV10", "starting_structure": "a measured one from the Crystallography Open Database"}, "values": {"gap_slope_with_pressure_meV_per_GPa": -3.1, "gap_slope_with_log_volume_eV": 0.08, "least_direct_gap_slope_with_log_volume_eV": -0.14, "hydrostatic_bulk_modulus_GPa": 25.7}, "ground_state": {"method": "r²SCAN+rVV10", "program": "our DFT code", "energy_above_hull_meV_per_atom": 172, "band_gap_eV": 3.33, "magnetic_order_without_4f_moments": "none"}, "notes_on_the_results": {"notes": ["With 2% less and more volume (steps of 0.02 in ln V), and the shape and atoms relaxed, the pressure changes by +0.54 and −0.48 GPa, which is a bulk modulus of 25.7 GPa. Each 1% of volume changes a by 0.28%, b by 0.34% and c by 0.46%, and the angles too.", "The r²SCAN+rVV10 gap changes by 0 meV when squeezed and by +3 meV when stretched, so dE/d ln V is 0.08 eV and dE/dP is −3.1 meV per GPa. The two sides differ, so that slope is rough.", "The least direct gap changes by +3 meV when squeezed and by −2 meV when stretched, so its dE/d ln V is −0.14 eV and its dE/dP is 5.6 meV per GPa.", "A slope of under 1 eV in the volume is within the method's error, so even its sign is unsure."]}, "run_times": {"this_property": ["Our DFT code, r²SCAN+rVV10 relaxation in a fixed cell, 11 runs (72 atoms, 72 k-points): from 91 s (1 step) to 6.8 min (9 steps) on 16 vCPUs (Intel Xeon), summing to 47 min.", "Our DFT code, r²SCAN+rVV10 single point with band energies, 3 runs (72 atoms, 18 k-points, bands at 38 k-points): 21 to 47 s each on 16 vCPUs, summing to 98 s.", "Together these used 13 vCPU-hours."]}}